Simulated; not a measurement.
{"formula": "Mn2Al4Si5O18", "space_group": "Cccm", "property": "refractive index and optical absorption", "method": {"name": "r²SCAN+U by independent particles, moved to HSE06's gap, without excitons, local fields, phonons or spin–orbit coupling", "program": "dft", "known_error": "We have no test on magnets, and in our tests on 54 other crystals with direct gaps over 1.2 eV, it missed the refractive index measured below the gap by 3% on average."}, "notes": ["In a magnet one shift for all transitions is crude, and those within an ion's own shell, which colour many such crystals, are missing.", "The onsets share the error of HSE06's gap. We have no test on such salts of divalent manganese, and in our tests on ten ionic halides without moments, to which it gave 4 to 6 eV, HSE06 was 1.1 to 2.6 eV narrower than the measured band gap.", "The remaining notes are on the crystal's structure and ground state.", "In our tests on oxides of divalent Mn or Ni, the gap in r²SCAN with a U was mostly too narrow, by up to 1.8 eV.", "r²SCAN+U can choose the wrong magnetic order, or give one to a crystal that really has none."], "caution": "The crystal's structure or ground state is in some doubt; see the notes after the results.", "values": {"refractive_index_at_long_wavelengths": 1.53, "electronic_permittivity": 2.34, "refractive_index_at_589_nm": 1.54, "refractive_index_at_589_nm_by_polarisation": {"along a": 1.55, "along b": 1.55, "along c": 1.53}, "birefringence_at_long_wavelengths": 0.026, "birefringence_at_589_nm": 0.027, "abbe_number": 71, "onset_of_direct_absorption_at_1_per_μm_eV": 6.99, "onset_above_band_gap_eV": 1.69, "onset_of_direct_absorption_at_10_per_μm_eV": 8.01, "direct_absorption_at_589_nm_per_μm": 0, "efficiency_of_an_ideal_solar_cell_0.5_μm_thick_by_direct_absorption_percent": 0.0}, "measured": ["Measured: refractive index 1.537 (cordierite, single crystal, at 589 nm, least principal value).", "Measured: refractive index 1.558 (cordierite, single crystal, at 589 nm, middle principal value).", "Measured: refractive index 1.558 (cordierite, single crystal, at 589 nm, greatest principal value)."], "structure": {"cell": {"a": 9.895, "b": 17.45, "c": 9.308}, "sites": [["Mn", "8h", 0, 0.1628, 0.25], ["Al", "8k", 0.25, 0.25, 0.25], ["Al", "8l", 0.1941, 0.9523, 0], ["Si", "4a", 0, 0, 0.25], ["Si", "8l", 0.0815, 0.6884, 0], ["Si", "8l", 0.2314, 0.365, 0], ["O", "8l", 0.0744, 0.3385, 0], ["O", "8l", 0.1864, 0.6192, 0], ["O", "8l", 0.2482, 0.455, 0], ["O", "16m", 0.0862, 0.0594, 0.3491], ["O", "16m", 0.106, 0.2574, 0.3586], ["O", "16m", 0.1973, 0.1736, 0.1417]], "relaxed_in": "r²SCAN+U (U = 1.7 eV on Mn)", "starting_structure": "a measured one from the Crystallography Open Database"}, "ground_state": {"method": "r²SCAN+U", "program": "dft", "energy_above_hull_meV_per_atom": 11, "magnetic_order": "antiferromagnetic", "kind_of_order_is_decided_in_this_method": false}, "notes_on_the_results": {"notes": ["Every transition is moved up by 1.02 eV, which makes the least direct gap 5.32 eV, as in HSE06. That is also its band gap, to within 0.02 eV.", "The transition across r²SCAN+U's least direct gap, at Γ, is weak: its Kane energy 2|p|²/m is 0.01 eV, as a mean over polarisations (0.03 along a, 0.00 along b and 0.00 along c). That is summed over the 2 transitions within about 0.03 eV of the lowest. The first transition at that point whose mean Kane energy is 1 eV or more lies 2.24 eV higher.", "Direct absorption that is under 1 per μm, but can still matter in a thick piece, begins at the least direct gap of 5.32 eV.", "Some polarisation reaches 1 per μm at 6.85 eV, and at 7.13 eV all of them do, a spread of 0.28 eV. By axis, it is first reached at 6.99 eV along a, 6.85 eV along b and 7.13 eV along c.", "Up to 12 eV, the mean ε₂, smoothed, has a peak of 2.7 at 11.7 eV.", "The remaining notes are on the crystal's structure and ground state.", "Its volume ends 5% larger than in the measured structure from which it began, which is beyond the usual error.", "The magnetic order is undecided, since the lowest states are too close to rank with confidence.", "The gap depends on the order: in r²SCAN+U and on the same k-points, another state, with a net moment of 5.0 μB per formula unit, has a gap that is 0.11 eV narrower."]}, "run_times": {"this_property": ["HSE06 single point with band energies (58 atoms, 8 k-points, bands at 2 k-points, spin-polarised): 93 s on 32 vCPUs (AMD EPYC).", "r²SCAN+U single point with independent-particle optics, 2 runs (58 atoms, 60 k-points, spin-polarised): 3.2 min (1 k-point for the optics, 119 empty bands) and 71 min (192 empty bands) on 16 vCPUs (AMD EPYC).", "Together these used 21 vCPU-hours."]}}